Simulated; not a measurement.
{"formula": "CaNiSiO4·H2O", "space_group": "Cc", "property": "magnetic ground state among collinear orders", "method": {"name": "r²SCAN+U (U = 2.4 eV on Ni)", "program": "dft", "known_error": "On oxides and halides with a U in our tests, it told rightly whether a magnet has a net moment or is an antiferromagnet in 158 of 184, missed measured ordered moments by 0.3 μB on average, and gave an order to 10 of 11 that really have none. Its competing phases and elements may have used any of our builds. Put on one zero, their energies agreed within 0.13 meV per atom in nine of ten, but about one magnetic run in fifty ended in another state."}, "notes": ["The moments are spins alone, and a site's is that within a sphere whose radius is about 0.4 of its atom's shortest bond.", "A label such as O2 counts that element's sites, in the structure's order.", "In our tests on oxides of divalent Mn or Ni, the gap in r²SCAN with a U was mostly too narrow, by up to 1.8 eV."], "caution": "Some of these results are doubtful; see the notes after them.", "values": {"magnetic_order": "ferromagnetic", "kind_of_order_is_decided_in_this_method": false, "net_moment_μB_per_formula_unit": 2.0, "magnetisation_T": 0.22, "site_moments_μB": {"Ni": 1.66, "O2": 0.06, "O4": 0.04, "O5": 0.05}, "list_of_orders": [{"order": "parallel spins", "energy_meV_per_magnetic_atom": 0}, {"order": "spins opposed in none of the Ni–Ni pairs at 3.36 Å, none at 4.02 Å and all at 8.26 Å", "energy_meV_per_magnetic_atom": 0.0}, {"order": "spins opposed in half of the Ni–Ni pairs at 3.36 Å, half at 4.02 Å and all at 8.26 Å", "energy_meV_per_magnetic_atom": 0.1}, {"order": "spins opposed in half of the Ni–Ni pairs at 3.36 Å, half at 4.02 Å and none at 8.26 Å", "energy_meV_per_magnetic_atom": 0.1}, {"order": "spins opposed in all of the Ni–Ni pairs at 3.36 Å, none at 4.02 Å and half at 8.26 Å", "energy_meV_per_magnetic_atom": 0.2}]}, "structure": {"cell": {"a": 5.07, "b": 15.717, "c": 5.412, "beta": 100.28}, "sites": [["Ca", "4a", 0, 0.0754, 0], ["Ni", "4a", 0.1408, 0.2485, 0.3735], ["H", "4a", 0.2978, 0.0812, 0.5722], ["H", "4a", 0.4713, 0.0125, 0.7505], ["Si", "4a", 0.1666, 0.3626, 0.8819], ["O", "4a", 0.2544, 0.4581, 0.8185], ["O", "4a", 0.288, 0.3345, 0.1689], ["O", "4a", 0.2905, 0.0408, 0.7111], ["O", "4a", 0.3049, 0.3003, 0.6907], ["O", "4a", 0.3402, 0.145, 0.3202]], "relaxed_in": "r²SCAN+U (U = 2.4 eV on Ni)", "starting_structure": "a calculated one from the Open Quantum Materials Database"}, "ground_state": {"method": "r²SCAN+U", "program": "dft", "energy_above_hull_meV_per_atom": 44}, "notes_on_the_results": {"notes": ["By their coarse meshes of k-points, the list's energies can be several meV off.", "The lowest orders that were compared lie within 1 meV per magnetic atom of each other, so in this method the crystal would order only below about 10 K, if at all, unless other pairs of spins couple more strongly.", "The magnetic order is undecided, since the lowest states are too close to rank with confidence. One of them has opposed spins and no net moment, and the values are for another.", "This is the lowest state found from ten collinear starts. The list's distances and energies, per Ni, are from rougher runs with fewer k-points, on the structure relaxed from parallel spins. With the full k-points, and relaxed only where that promised a gain, the best other state lies within 0.1 meV per Ni of it. In the rougher runs, an opposed order at +0.2 meV per Ni has a gap in r²SCAN+U that is 0.12 eV wider than parallel spins'. The list leaves out further states, from +0.2 up.", "The electrons with a U may settle in several states, and this is the lowest that a search found in this cell."]}}